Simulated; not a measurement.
{"formula": "La2FeRu3", "space_group": "R-3m", "property": "Mössbauer parameters", "of": {"nucleus": "99Ru"}, "method": {"name": "r²SCAN", "program": "dft", "known_error": "In our tests its isomer shifts missed 11 measured ones by 0.06 mm/s on average, of a range of 1.9."}, "notes": ["The parameters are for atoms at rest. Velocities are for the γ ray of 89.4 keV. The coupling is eQVzz, for the excited level's tabulated quadrupole moment Q of +231 mb (Stone, IAEA, INDC(NDS)-0833, 2021).", "The hyperfine field rests on the calculated magnetic order, leaves out its orbital and dipolar parts, which can be as large, and isn't given as a value. In our tests on two oxides, with parallel spins, it was 0.9 and 2.9 times the measured one.", "The isomer shift is against Ru metal, from the density at the nucleus by a straight line that is fitted to the measured shifts of 11 sites. Four of those are complex ions, which we calculated in salts of our own choice. We haven't compared this nucleus's calculated couplings with measured ones.", "The gradients are those of the magnetic state, whose order, uneven filling of the orbitals or slight distortion can give a site a gradient or an asymmetry that the structure's symmetry forbids.", "The remaining notes are on the crystal's structure and ground state.", "r²SCAN puts the magnetic metals Cr, Fe and Co too low in energy beside many of their compounds, so one that has been made can seem unstable, most of all where that element is among its competing phases.", "r²SCAN can give a metal moments that are too large, or that the real one lacks, and can choose the wrong order."], "values": {"sites": {"Ru": {"isomer_shift_mm_per_s": 0.04, "quadrupole_coupling_mm_per_s": -0.66, "Vzz_1e21_V_per_m2": -8.48, "asymmetry": 0.22, "Vzz_axis": "at 29° to its shortest bond (to Fe)", "contact_hyperfine_field_T": null}}}, "structure": {"cell": {"a": 5.58, "c": 12.442}, "sites": [["La", "6c", 0, 0, 0.3727], ["Fe", "3a", 0, 0, 0], ["Ru", "9d", 0.5, 0, 0.5]], "relaxed_in": "r²SCAN", "starting_structure": "a guess, made by putting other elements into another crystal's structure, and relaxing or resizing it with learned potentials"}, "ground_state": {"method": "r²SCAN", "program": "dft", "energy_above_hull_meV_per_atom": 63, "magnetic_order": "ferromagnetic"}, "notes_on_the_results": {"notes": ["At Ru the calculation gives a contact hyperfine field of −19.4 T, counted as positive along the crystal's net spin moment.", "By Löwdin's projections, Ru's d orbitals hold 7.38 electrons, and dxy + dx²−y² − (dxz + dyz)/2 − dz² is +0.20, with z along the axis of Vzz. These counts move charge from anions to cations, so they compare only between sites with like neighbours, and to about 0.03 electron. A positive imbalance makes Vzz more positive, but uneven p orbitals, which aren't counted, often outweigh it."]}, "run_times": {"this_property": ["r²SCAN single point with electric field gradients, 2 runs (6 atoms, spin-polarised): 42 s (12×12×12 k-mesh) and 90 s (16×16×16 k-mesh) on 16 vCPUs (AMD EPYC).", "r²SCAN single point (6 atoms, 784 k-points, spin-polarised): 91 s on 4 vCPUs (AMD EPYC).", "Together these used 41 vCPU-minutes."]}}